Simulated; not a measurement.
{"material": "amorphous ZrO₂", "defect": "Ti in place of Zr", "method": "These results are calculated by density functional theory, in the hybrid HSE06 unless a key names another functional. The film is modelled by 6 periodic cells, with no surface, which were chosen from 12 for a low energy and a wide gap. First the learned potential PET-MAD-S 1.6 quenched them from the melt at about 70 K/ps, with springs to keep hot anions from pairing. r²SCAN then aged each by keeping whichever of over 100 local disturbances lowered it, and r²SCAN+rVV10 relaxed it to zero stress. Plain r²SCAN then relaxed its atoms once more. Each site is a random Zr atom of a cell. The film only relaxes about the defect, and isn't melted or annealed with it, so an impurity that was there during growth may be bonded otherwise. Our plane-wave PAW DFT code relaxed each charge at fixed volume and spin, first in r²SCAN (500 eV) from distorted starts and from the neighbouring charges' structures, and then in HSE06 (450 eV) from the best of those, at Γ. Spin–orbit coupling and zero-point motion are left out. Charged cells have Kumagai and Oba's correction, and vertical levels that of Gake et al., both in our own code, with the film's dielectric constants from perturbation theory in r²SCAN, at Γ in one to three of its cells.", "known_error": "In our tests, mostly on vacancies, H and main-group guests in oxides and nitrides, a site's thermodynamic level in HSE06 moved by 0.05 eV in VASP at the same structures (root mean square), by 0.2 in a cell four times as large, and by 0.2 with 60% more starts, which moved a mean of six sites by 0.1. Most hardly moved, and a few by 1 eV or more. Those starts moved HSE06's vertical levels by 0.4 eV, and formation energies in both HSE06 and r²SCAN by 0.2, apart from two sites in Si₃N₄. Where we compared them, HSE06's gaps of such cells lay from about 1.5 eV under measured ones (SiO₂ and AlN) to about 1 over (Nb₂O₅), so whether a level near an edge is in a real film's gap isn't settled.", "check_against_measurements": "In HSE06, eleven vertical levels in amorphous oxides were 0.9 eV from measured absorption, photoemission and detrapping energies (root mean square), which misses our bar of 0.6, though an absorption also has the attraction that these leave out. The error in a change was 1.2 eV, against 2.1 for predicting none. HSE06's thermodynamic levels in two silicate glasses failed against redox potentials in melts: under 80% of pairs were in order, and changes were worse than predicting none. A melt compensates each charge and these cells don't, and the errors follow the defect's charge, by about 1 eV for each unit.", "definitions": "A level is the Fermi level at which two relaxed charges are equal in energy, whatever barrier lies between them. A vertical level keeps the atoms of its first charge, and has no attraction between electron and hole. Each method's edges are its own highest filled and lowest empty levels of the same cell with nothing added. They can be tail states, and they and the film's own traps can lie on the miscoordinated atoms that a fast quench leaves. U is the level at which a charge gains an electron less that at which it loses one. It is given only at sites where every carrier is on or beside the defect, and the spin on the Ti changes in both steps with no bond between anions made or broken, so its mean needn't be the difference of the mean levels. A carrier counts as spread if under about half of it lies in a sphere of 15 atoms' volume. So small a cell can't hold a shallow, hydrogen-like state. A state with no unpaired electron is spin-restricted. Each method has its own state of each charge, which is the lowest that it found, except that one with a spread carrier has to be 0.7 eV lower to count, and one with a carrier trapped elsewhere 0.5 eV. Charges that weren't tried can be lower, as the film itself can trap further carriers. A bond is any contact within 0.45 Å of the covalent radii's sum that no third atom bridges at over 80°. Formation energies have the Fermi level at the method's own valence edge, and exchange atoms with ω-Ti and ω-Zr. They leave out what the glass itself gained, where undoing the defect shows a gain. If the Ti held all the change, its formal valence would be the charge plus 4. An atom's spin or share is that in its Voronoi cell.", "charges_tried": ["+1", "0", "−1", "−2"], "site": "4 of 6", "place_angstrom": [4.04, 9.83, 1.67], "bonds_of_the_Zr_that_was_there_in_r2scan": "O at 2.09, O at 2.10, O at 2.12, O at 2.15, O at 2.19, O at 2.24, O at 2.25 Å", "the_host_cells_atoms_by_number_of_bonds_in_r2scan": {"O": {"2": 1, "3": 39, "4": 31, "5": 1}, "Zr": {"5": 1, "6": 10, "7": 18, "8": 6, "9": 1}}, "structure_before_relaxing_made_from_the_r2scan_host": {"lattice_angstrom": [[11.041, -0.107, 0.122], [-0.105, 10.782, 0.028], [0.122, 0.026, 10.953]], "positions_angstrom": {"O1": [5.51, 8.08, 8.32], "O2": [8.86, 9.59, 6.84], "O3": [7.61, 2.28, 3.08], "O4": [1.16, 2.98, 8.62], "O5": [11.15, 0.5, 3.02], "O6": [10.38, 8.75, 3.16], "O7": [1.52, 3.02, 2.98], "O8": [6.47, 6.99, 5.69], "O9": [3.62, 4.67, 4.07], "O10": [1.68, 5.75, 6.64], "O11": [10.13, 2.62, 3.97], "O12": [0.01, 10.02, 5.31], "O13": [8.97, 2.96, 6.81], "O14": [3.44, 6.19, 1.74], "O15": [5.95, 10.81, 1.0], "O16": [10.96, 1.45, 0.61], "O17": [1.36, 7.7, 2.43], "O18": [6.65, 10.37, 7.87], "O19": [3.98, 9.47, 10.57], "O20": [6.3, 4.5, 7.44], "O21": [0.98, 7.93, 10.6], "O22": [0.72, 5.46, 1.34], "O23": [4.55, 5.43, 10.55], "O24": [4.47, 9.23, 6.11], "O25": [5.47, 8.26, 1.84], "O26": [9.02, 11.32, 9.09], "O27": [6.74, 1.75, 6.03], "O28": [7.2, 5.17, 1.77], "O29": [3.93, 6.95, 5.13], "O30": [5.68, 6.32, 3.46], "O31": [2.52, 0.99, 10.52], "O32": [7.64, -1.32, 10.39], "O33": [5.76, 2.84, 0.75], "O34": [9.82, 8.29, 8.94], "O35": [1.56, 7.88, 5.03], "O36": [2.75, 9.08, 8.3], "O37": [1.91, 10.08, 1.52], "O38": [4.08, 3.5, 6.29], "O39": [7.22, 4.72, 9.86], "O40": [0.88, 5.55, 4.19], "O41": [8.94, 8.22, 0.98], "O42": [7.56, 8.13, 3.37], "O43": [6.88, 9.59, 5.28], "O44": [6.84, 4.45, 4.73], "O45": [9.06, 0.79, 5.12], "O46": [0.67, 7.89, 7.31], "O47": [8.34, 10.53, 2.71], "O48": [5.5, -0.41, 3.36], "O49": [9.83, 6.15, 10.54], "O50": [5.21, 0.97, 9.47], "O51": [3.99, 3.34, 8.91], "O52": [4.86, 1.91, 4.15], "O53": [9.47, 3.35, 9.7], "O54": [9.57, 6.08, 2.7], "O55": [1.84, 5.56, 9.3], "O56": [7.26, 2.23, 8.6], "O57": [9.19, 7.46, 5.36], "O58": [6.47, 7.07, 10.67], "O59": [8.13, 1.59, 0.54], "O60": [2.18, 0.72, 4.27], "O61": [10.13, 5.5, 7.65], "O62": [3.83, 1.21, 1.72], "O63": [4.37, 0.84, 7.04], "O64": [9.39, 4.86, 4.84], "O65": [3.43, 8.74, 3.34], "O66": [2.5, 3.34, 0.59], "O67": [1.54, 2.87, 5.88], "O68": [10.7, 0.94, 7.19], "O69": [9.55, 3.51, 1.63], "O70": [7.68, 6.7, 8.24], "O71": [0.52, 10.59, 9.18], "O72": [4.08, 5.98, 7.49], "Zr73": [10.72, 9.62, 7.65], "Zr74": [2.8, 7.58, 6.77], "Zr75": [7.3, 9.25, 1.59], "Zr76": [3.0, 2.78, 4.47], "Zr77": [8.45, 4.33, 8.25], "Zr78": [0.15, 6.69, 9.0], "Zr79": [5.44, 2.51, 7.7], "Zr80": [7.26, 0.61, 10.04], "Zr81": [8.38, 7.53, 10.12], "Zr82": [1.66, 1.44, 1.62], "Zr83": [7.89, 3.7, 0.48], "Zr84": [10.78, 4.38, 3.03], "Zr85": [10.85, 1.71, 9.5], "Zr86": [5.32, 11.05, 5.41], "Zr87": [5.87, 1.57, 2.38], "Zr88": [5.1, 5.24, 5.52], "Zr89": [5.41, 8.26, 4.19], "Zr90": [10.85, 6.29, 5.84], "Zr91": [1.23, 9.45, 3.61], "Zr92": [1.96, 9.71, 10.28], "Zr93": [7.88, 6.15, 3.91], "Zr94": [2.4, 4.1, 7.58], "Zr95": [9.0, 9.47, 4.52], "Zr96": [2.4, 5.25, 0.23], "Zr97": [5.48, 6.19, 1.32], "Zr98": [2.59, 6.54, 3.58], "Zr99": [8.26, 3.01, 4.91], "Zr100": [0.26, 1.38, 5.06], "Zr101": [9.49, 1.45, 2.2], "Zr102": [7.15, 8.35, 7.05], "Zr103": [4.1, 2.28, 10.67], "Zr104": [10.69, 7.28, 1.55], "Zr105": [8.44, 0.9, 7.16], "Zr106": [4.62, 9.93, 8.41], "Zr107": [5.67, 6.0, 8.92], "Ti108": [4.04, 9.83, 1.67]}}, "gap_in_hse06_ev": 4.98, "gap_in_r2scan_ev": 3.82, "levels": [{"charges": "+1/0", "above_valence_edge_in_hse06_ev": 0.88, "below_conduction_edge_in_hse06_ev": 4.1, "above_valence_edge_in_r2scan_ev": 0.25, "notes_on_hse06": ["Here a carrier lies mainly on the film's atoms beyond the defect's first neighbours at charge +1, in a trap that the film has anyway or that the defect made."]}, {"charges": "0/−1", "above_valence_edge_in_hse06_ev": 3.48, "below_conduction_edge_in_hse06_ev": 1.49, "above_valence_edge_in_r2scan_ev": 2.96}, {"charges": "−1/−2", "above_valence_edge_in_hse06_ev": 4.4, "below_conduction_edge_in_hse06_ev": 0.58, "above_valence_edge_in_r2scan_ev": 3.57}], "vertical_levels": [{"from_charge": "0", "to_charge": "−1", "above_valence_edge_in_hse06_ev": 4.9, "below_conduction_edge_in_hse06_ev": 0.08}, {"from_charge": "−1", "to_charge": "0", "above_valence_edge_in_hse06_ev": 2.23, "below_conduction_edge_in_hse06_ev": 2.75}, {"from_charge": "−1", "to_charge": "−2", "above_valence_edge_in_hse06_ev": 5.28, "below_conduction_edge_in_hse06_ev": -0.3, "notes_on_hse06": ["Here it lies within the conduction band."]}, {"from_charge": "−2", "to_charge": "−1", "above_valence_edge_in_hse06_ev": 3.46, "below_conduction_edge_in_hse06_ev": 1.52}], "u_by_charge_in_hse06_ev": {"−1": 0.92}, "states_in_hse06": [{"charge": "+1", "unpaired_electrons": 1, "carriers": "some trapped elsewhere in the film", "lowest_of_the_charges_tried_at_fermi_levels": "below 0.88 eV", "formation_energy_in_r2scan_ev": 1.21, "correction_included_in_hse06_ev": -0.02, "bonds_of_the_added_Ti": "O at 1.80, O at 1.97, O at 2.06, O at 2.07, O at 2.10, O at 2.22, O at 2.27 Å", "atoms_with_most_spin": [{"atom": "O6", "spin": 0.5, "from_the_added_atom_angstrom": 4.8, "bonds": "Zr at 2.13, Zr at 2.22, Zr at 2.23 Å"}, {"atom": "O17", "spin": 0.45, "from_the_added_atom_angstrom": 3.6, "bonds": "Zr at 2.06, Zr at 2.14, Zr at 2.16 Å"}], "other_minima": [{"uncorrected_energy_over_this_in_hse06_ev": 0.48, "unpaired_electrons": 1}], "unpaired_electrons_tried_in_either_method": [1], "starts": {"HSE06": 3, "r²SCAN": 8}, "largest_force_ev_per_angstrom": 0.028, "relaxed_positions_of_atoms_that_moved_over_0.15_angstrom": {"O6": [10.49, 8.72, 3.06], "O17": [1.19, 7.7, 2.53], "O19": [3.93, 9.37, 10.94], "O28": [7.06, 5.1, 1.68], "O33": [5.75, 2.74, 0.63], "O36": [2.84, 9.04, 8.41], "Zr104": [10.62, 7.2, 1.44], "Zr106": [4.62, 9.99, 8.16]}}, {"charge": "0", "unpaired_electrons": 0, "lowest_of_the_charges_tried_at_fermi_levels": "above 0.88 eV and below 3.48 eV", "formation_energy_in_r2scan_ev": 1.46, "bonds_of_the_added_Ti": "O at 1.80, O at 1.94, O at 2.07, O at 2.08, O at 2.12, O at 2.21, O at 2.29 Å", "unpaired_electrons_tried_in_either_method": [0], "starts": {"HSE06": 1, "r²SCAN": 8}, "largest_force_ev_per_angstrom": 0.009, "relaxed_positions_of_atoms_that_moved_over_0.15_angstrom": {"O19": [3.91, 9.3, 11.0], "O28": [7.02, 5.04, 1.63], "O33": [5.74, 2.69, 0.61], "O36": [2.89, 8.99, 8.44], "O50": [5.14, 0.81, 9.4], "O62": [3.83, 1.06, 1.68], "Zr93": [7.92, 6.21, 4.06], "Zr103": [4.07, 2.12, 10.62], "Zr106": [4.66, 9.94, 8.13]}}, {"charge": "−1", "unpaired_electrons": 1, "carriers": "on or beside the defect", "lowest_of_the_charges_tried_at_fermi_levels": "above 3.48 eV and below 4.40 eV", "formation_energy_in_r2scan_ev": 4.42, "correction_included_in_hse06_ev": 0.16, "bonds_of_the_added_Ti": "O at 2.05, O at 2.10, O at 2.11, O at 2.20, O at 2.20, O at 2.21, O at 2.22 Å", "atoms_with_most_spin": [{"atom": "Ti108", "spin": 0.89}], "unpaired_electrons_tried_in_either_method": [1], "starts": {"HSE06": 1, "r²SCAN": 8}, "largest_force_ev_per_angstrom": 0.049}, {"charge": "−2", "unpaired_electrons": 2, "carriers": "on or beside the defect", "lowest_of_the_charges_tried_at_fermi_levels": "above 4.40 eV", "formation_energy_in_r2scan_ev": 8.0, "correction_included_in_hse06_ev": 0.46, "bonds_of_the_added_Ti": "O at 2.15, O at 2.19, O at 2.22, O at 2.25, O at 2.27, O at 2.30, O at 2.32 Å", "atoms_with_most_spin": [{"atom": "Ti108", "spin": 1.59}], "unpaired_electrons_tried_in_either_method": [0, 2], "starts": {"HSE06": 1, "r²SCAN": 11}, "largest_force_ev_per_angstrom": 0.032, "relaxed_positions_of_atoms_that_moved_over_0.15_angstrom": {"O19": [3.94, 9.54, 10.38], "O24": [4.69, 9.23, 6.11], "O36": [2.71, 9.08, 8.13], "O62": [3.77, 1.38, 1.72], "O70": [7.65, 6.86, 8.24], "Zr102": [7.02, 8.44, 7.02]}}]}